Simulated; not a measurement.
{"reaction": "AsH2(NCO) → AsH + HNCO", "what": "Reductive elimination of H–NCO from (isocyanato)arsine, in the gas", "ligands": {"NCO": "isocyanato"}, "about": "Each species is calculated as one uncharged molecule in vacuum, in its lowest form found, whatever its form in a real solid, liquid or vapour. Molecules are chosen to fill series, and some have never been made.", "series": ["Reductive elimination of H–NCO from MH2(NCO), in the gas", "Reductive elimination of H–X from AsH2X, in the gas"], "method": {"program": "The DFT code, in Gaussian basis sets, with all electrons and scalar relativity (X2C).", "structures": "Shapes, conformers and spins were searched with the learned potential OrbMol-v2. The lowest few of each spin were then relaxed in PBE0-D3(BJ), which also gave the harmonic vibrations. That used x2c-TZVPPall on C and H, and the energies' basis on other atoms.", "energies": "Single points on those structures, each with a search for lower electronic states, in x2c-TZVPPall (quadruple zeta from K on) with added diffuse functions, and with no counterpoise correction. Open shells are unrestricted, and so is a singlet where that lowers it. Each species has the spin that is lowest in ωB97M-V, which is the main method. ωB97M(2) is a double hybrid.", "CCSD(T)": "On restricted Hartree–Fock orbitals, in x2c-TZVPPall, plus MP2's change on going to x2c-QZVPPall with added diffuse functions. Hf to Hg instead have cc-pwCVTZ-PP and cc-pwCVQZ-PP, with core potentials. The valence is correlated, with any shells just under it, and the rest is frozen. It isn't extrapolated to a complete basis.", "thermal_terms": "An ideal gas at 1 bar, of rigid rotors with PBE0-D3(BJ)'s unscaled harmonic vibrations. The entropy of modes under about 100 cm⁻¹ is damped by Grimme's formula. Only one conformer counts, so entropies and free energies of floppy molecules are rough. All the methods share these terms, and the spin–orbit shift.", "charges_and_bond_orders": "Intrinsic charges and spin populations come from the DFT code's own form of intrinsic atomic orbitals, and bond orders are Wiberg–Mayer indices in similar orbitals.", "spin_orbit_coupling": "Only degenerate radicals' first-order lowering is counted, from their PBE0 orbitals, or for a free atom from the DFT code's built-in PBE atom."}, "check_against_measurements": "This reaction counts as unchecked, as the check had too few cases like it. On 16 measured enthalpies of reductive elimination (of H2, CH4, SiH4 or a halogen, mostly from groups 13 and 14), ωB97M-V is off by a mean of 11 kJ/mol (3.7%), and passes the marks that were set beforehand.", "check_of_the_search": "Of 139 random reactions that were searched again, with 2.5 times the effort and other random starts, 0 of 263 species and 2 of 32 saddles came out over 4 kJ/mol lower. The largest fall in a barrier was 41 kJ/mol (13%). The reaction enthalpies moved by a mean of 0.1 kJ/mol (0.04%). That leaves out 1 whose repeat hadn't ended.", "products_less_reactants": {"enthalpy_at_298_K_kJ_per_mol": {"ωB97M-V": 133.6, "PBE0-D3(BJ)": 137.6, "r²SCAN-D4": 134.6, "ωB97M(2)": 142.1, "CCSD(T)": 131.3}, "agreement": "The 5 values agree on its sign. They span 11 kJ/mol, or 8% of ωB97M-V's.", "its_parts_kJ_per_mol": {"ωB97M-V electronic energy": 136.7, "spin–orbit shift": -0.7, "PBE0-D3(BJ) zero-point energy": -6.8, "heating to 298 K": 4.5}, "PBE0-D3(BJ)_entropy_at_298_K_J_per_mol_K": 137, "ωB97M-V_Gibbs_energy_at_1_bar_kJ_per_mol": {"298 K": 93, "500 K": 63, "700 K": 34}, "D3(BJ)_dispersion's_part_of_PBE0's_value_kJ_per_mol": 5.5}, "barrier": {"path": "One step, in the reactant's spin, in which a hydrogen moves from the centre to the ligand, which leaves. No other mechanism was searched, and one may be faster. No saddle in the product's spin was searched, nor the crossing to it, so the real rate may be higher or lower by powers of ten.", "search": "It's the lowest found in 16 tries with the learned potential OrbMol-v2, refined in PBE0-D3(BJ). It was followed downhill to both sides in PBE0-D3(BJ) too.", "check_against_measurements": "This reaction counts as unchecked, as the check had too few cases like it. A check on 9 measured activation energies (of β-hydride elimination from alkyls of B, Al and Ga, and of the decay of SiH4, Si2H6 and GeH4) missed its marks, as only 5 gave a saddle in PBE0. With ωB97M-V added for such saddles, 9 of the same cases give one, and ωB97M-V is off by a mean of 10 kJ/mol (6.3%), and most on Si2H6, whose saddle lies under its products. Its changes between like molecules are 83% off, and too few are clear for a verdict.", "notes": ["The saddle is a singlet, and leads to products of that spin or to their complex. Reaching the triplet product needs a change of spin, and a saddle in that spin may lie lower."], "from_the_separate_reactants_to_the_saddle_without_tunnelling": {"enthalpy_at_298_K_kJ_per_mol": {"ωB97M-V": 214.3, "PBE0-D3(BJ)": 205.0, "r²SCAN-D4": 200.4, "ωB97M(2)": 218.1, "CCSD(T)": 215.6}, "agreement": "The 5 values agree on its sign. They span 18 kJ/mol, or 8% of ωB97M-V's.", "its_parts_kJ_per_mol": {"ωB97M-V electronic energy": 223.1, "spin–orbit shift": 0.0, "PBE0-D3(BJ) zero-point energy": -8.3, "heating to 298 K": -0.6}, "PBE0-D3(BJ)_entropy_at_298_K_J_per_mol_K": 1, "ωB97M-V_Gibbs_energy_at_1_bar_kJ_per_mol": {"298 K": 214, "500 K": 213, "700 K": 212}, "D3(BJ)_dispersion's_part_of_PBE0's_value_kJ_per_mol": 0.3}, "saddle_in_PBE0-D3(BJ)": {"imaginary_wavenumber_cm⁻¹": 1031, "breaking": [{"bond": "As–H", "length_Å": 1.751, "order": 0.45}, {"bond": "As–N", "length_Å": 2.05, "order": 0.62}], "forming": [{"bond": "N–H", "length_Å": 1.212, "order": 0.45}], "moving_hydrogen's_intrinsic_charge_e": 0.28, "centre's_intrinsic_charge_e": 0.04, "atoms_Å": "As 0.000 0.000 0.000; H 1.058 0.662 0.867; H 0.783 0.776 -1.361; O -1.314 2.557 -2.925; C -0.685 2.105 -2.060; N 0.017 1.692 -1.156"}}, "rates": {"method": "Transition-state theory for this one path, with no tunnelling or recrossing. It's capped where the step or its reverse would outrun the collisions of hard spheres 5 Å across. No saddle in the product's spin was searched, nor the crossing to it, so the real rate may be higher or lower by powers of ten. It's the forward rate alone, in the high-pressure limit, so a small molecule at a reactor's pressure can be far slower, and a surface far faster. The rates aren't checked against measurements, and an error of 10 kJ/mol changes one 8-fold at 300 °C. The methods share their entropies, whose error can be tenfold too, and isn't in the spread.", "200 °C": {"log10_of_the_rate_per_s": {"ωB97M-V": -10.5, "PBE0-D3(BJ)": -9.5, "r²SCAN-D4": -9.0, "ωB97M(2)": -11.0, "CCSD(T)": -10.7}, "spread_across_methods_in_powers_of_ten": 2.0, "in_ωB97M-V": {"set_by": "the saddle", "ΔH_kJ_per_mol": 214, "log10_of_the_prefactor_of_exp(−ΔH/RT)_per_s": 13.1}}, "300 °C": {"log10_of_the_rate_per_s": {"ωB97M-V": -6.3, "PBE0-D3(BJ)": -5.5, "r²SCAN-D4": -5.0, "ωB97M(2)": -6.7, "CCSD(T)": -6.4}, "spread_across_methods_in_powers_of_ten": 1.6, "in_ωB97M-V": {"set_by": "the saddle", "ΔH_kJ_per_mol": 214, "log10_of_the_prefactor_of_exp(−ΔH/RT)_per_s": 13.2}}, "400 °C": {"log10_of_the_rate_per_s": {"ωB97M-V": -3.3, "PBE0-D3(BJ)": -2.6, "r²SCAN-D4": -2.2, "ωB97M(2)": -3.6, "CCSD(T)": -3.4}, "spread_across_methods_in_powers_of_ten": 1.4, "in_ωB97M-V": {"set_by": "the saddle", "ΔH_kJ_per_mol": 213, "log10_of_the_prefactor_of_exp(−ΔH/RT)_per_s": 13.2}}}, "species": [{"species": "AsH2(NCO)", "name": "(isocyanato)arsine", "formula": "CH2AsNO", "spin": "singlet", "starts_relaxed": {"by the learned potential": 24, "by DFT, until clearly higher": 3}, "in_PBE0-D3(BJ)": {"bonds_to_the_centre": [{"ligand": "H", "count": 2, "distances_Å": {"As–H": 1.522}, "bond_order": 0.97, "relaxed_force_constant_N_per_m": 274, "ligand's_intrinsic_charge_e": -0.01}, {"ligand": "NCO", "count": 1, "distances_Å": {"As–N": 1.851}, "bond_order": 0.82, "relaxed_force_constant_N_per_m": 278, "ligand's_intrinsic_charge_e": -0.41}], "angles_degrees": {"H–As–H": [91], "H–As–N": [94]}, "centre's_charge_e": {"intrinsic": 0.43, "Bader": 1.14}, "dipole_moment_D": 2.78, "highest_filled_level_eV": -7.8, "orbital_gap_eV": 6.74, "zero_point_energy_kJ_per_mol": 76.3, "entropy_at_298_K_J_per_mol_K": 309, "strongest_harmonic_infrared_bands_[cm⁻¹,km/mol]": [[493, 51], [816, 25], [2180, 139], [2188, 101], [2354, 1475]], "atoms_Å": "As 0.000 0.000 0.000; H 0.526 0.639 1.277; H 1.419 -0.186 -0.519; O -1.972 2.603 -2.174; C -1.159 2.074 -1.528; N -0.263 1.612 -0.872"}}, {"species": "AsH", "name": "arsenic monohydride", "formula": "HAs", "spin": "triplet", "⟨S²⟩_in_ωB97M-V": 2.004, "spins_tried": ["singlet", "triplet"], "starts_relaxed": {"by the learned potential": 18, "by DFT, until clearly higher": 2}, "in_PBE0-D3(BJ)": {"bonds_to_the_centre": [{"ligand": "H", "count": 1, "distances_Å": {"As–H": 1.528}, "bond_order": 1.0, "relaxed_force_constant_N_per_m": 274, "ligand's_intrinsic_charge_e": -0.01}], "centre's_charge_e": {"intrinsic": 0.01, "Bader": 0.28}, "centre's_intrinsic_spin_population": 2.05, "dipole_moment_D": 0.14, "highest_filled_level_eV": -6.99, "orbital_gap_eV": 4.14, "zero_point_energy_kJ_per_mol": 12.9, "entropy_at_298_K_J_per_mol_K": 208, "strongest_harmonic_infrared_bands_[cm⁻¹,km/mol]": [[2162, 119]], "atoms_Å": "As 0.000 0.000 0.000; H -1.428 -0.419 0.349"}}, {"species": "HNCO", "name": "isocyanic acid", "formula": "CHNO", "smiles": "N=C=O", "spin": "singlet"}], "run_times": ["search over shapes, conformers and spins, with the learned potential OrbMol-v2, 3 runs (2 to 6 atoms): 13 to 25 s each on 4 vCPUs (AMD EPYC, Intel Xeon).", "PBE0-D3(BJ) relaxations and vibrations, in the DFT code, 3 runs (2 to 6 atoms): 11 to 176 s each on 4 vCPUs (AMD EPYC).", "single points in four functionals, with PBE0's charges and bond orders, in the DFT code, 4 runs (2 to 6 atoms): 10 to 66 s each on 4 vCPUs (AMD EPYC).", "CCSD(T) in a triple-zeta basis, and MP2 in a quadruple-zeta one, in the DFT code, 2 runs (6 atoms): 13 to 19 s each on 8 vCPUs (AMD EPYC).", "CCSD(T) in a triple-zeta basis, and MP2 in a quadruple-zeta one, in the DFT code, 2 runs (2 to 4 atoms): 4 to 8 s each on 4 vCPUs (AMD EPYC).", "search for the saddle point, with the learned potential OrbMol-v2 (6 atoms): 104 s on 4 vCPUs (AMD EPYC).", "PBE0-D3(BJ) saddle search and vibrations, in the DFT code (6 atoms): 247 s on 4 vCPUs (AMD EPYC)."]}